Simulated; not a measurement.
{"formula": "Ca3MoN3", "space_group": "Cmcm", "property": "infrared spectrum", "method": {"name": "r²SCAN+U (U = 2.7 eV on Mo), from the harmonic vibrations at Γ and the Born charges, with those charges from Berry phases, and with the electronic permittivity in PBEsol+U (U = 4.38 eV on Mo)", "program": "dft", "known_error": "In our tests of r²SCAN on 200 measured infrared and Raman lines of 41 crystals, half of the frequencies were within 1.6% and nine in ten within 7%, soft ones worst, but no intensity was compared with a measurement; none of those tests was on a magnet or was in r²SCAN+U."}, "notes": ["By symmetry, the optical modes are 7Ag + 7B1g + 2B2g + 5B3g, seen in Raman spectra alone; 4B1u + 6B2u + 6B3u, seen in infrared spectra alone; and 2Au, seen in neither.", "Only a few kinds of bond are examined in naming a mode's motion, so it may also stretch others.", "The lines are at their harmonic, transverse frequencies. Stability away from Γ wasn't calculated. Intensities are areas, averaged over directions and for a mole of the formula as it's written. A relative one has the largest as 100, and is null where symmetry forbids the line. Brackets give the direction of the field that is absorbed. Only the main shares of the kinetic energy are given.", "HSE06, or a U, can also open a gap in a crystal that is really a metal, and an insulator's response then doesn't apply to it.", "The remaining notes are on the crystal's structure and ground state.", "r²SCAN can give a metal moments that are too large, or that the real one lacks, and can choose the wrong order."], "caution": "Some of these results are doubtful; see the notes after them.", "values": {"infrared_active_lines": 16, "strongest_line_cm-1": 372, "its_intensity_km_per_mol": 2006, "total_intensity_km_per_mol": 8359, "highest_polar_longitudinal_frequency_cm-1": 774, "lines": [{"frequency_cm-1": 78, "symmetry": "B1g", "relative_intensity": null, "raman_active": true, "kinetic_energy": "Ca 70%, Mo 16%"}, {"frequency_cm-1": 137, "symmetry": "B3g", "relative_intensity": null, "raman_active": true, "kinetic_energy": "Mo 85%", "motion": "shifts MoN₃ groups"}, {"frequency_cm-1": 145, "symmetry": "Ag", "relative_intensity": null, "raman_active": true, "kinetic_energy": "Mo 67%, Ca 20%", "motion": "shifts MoN₃ groups"}, {"frequency_cm-1": 146, "symmetry": "B3u (∥ a)", "relative_intensity": 3, "raman_active": false, "kinetic_energy": "Ca 82%"}, {"frequency_cm-1": 158, "symmetry": "B1g", "relative_intensity": null, "raman_active": true, "kinetic_energy": "Mo 46%, Ca 42%", "motion": "shifts MoN₃ groups"}, {"frequency_cm-1": 179, "symmetry": "B2g", "relative_intensity": null, "raman_active": true, "kinetic_energy": "Ca 90%"}, {"frequency_cm-1": 185, "symmetry": "B1u (∥ c)", "relative_intensity": 8, "raman_active": false, "kinetic_energy": "Ca 66%, Mo 26%"}, {"frequency_cm-1": 193, "symmetry": "Ag", "relative_intensity": null, "raman_active": true, "kinetic_energy": "Ca 96%"}, {"frequency_cm-1": 196, "symmetry": "B2u (∥ b)", "relative_intensity": 10, "raman_active": false, "kinetic_energy": "Ca 81%, Mo 16%"}, {"frequency_cm-1": 199, "symmetry": "B1g", "relative_intensity": null, "raman_active": true, "kinetic_energy": "Ca 83%"}, {"frequency_cm-1": 202, "symmetry": "B3g", "relative_intensity": null, "raman_active": true, "kinetic_energy": "Ca 81%"}, {"frequency_cm-1": 202, "symmetry": "B2u (∥ b)", "relative_intensity": 15, "raman_active": false, "kinetic_energy": "Ca 78%, Mo 17%"}, {"frequency_cm-1": 203, "symmetry": "B1g", "relative_intensity": null, "raman_active": true, "kinetic_energy": "Ca 71%"}, {"frequency_cm-1": 208, "symmetry": "B1u (∥ c)", "relative_intensity": 14, "raman_active": false, "kinetic_energy": "Ca 61%, Mo 34%"}, {"frequency_cm-1": 210, "symmetry": "B3u (∥ a)", "relative_intensity": 44, "raman_active": false, "kinetic_energy": "Ca 72%, N 24%"}, {"frequency_cm-1": 214, "symmetry": "Au", "relative_intensity": null, "raman_active": false, "kinetic_energy": "Ca 95%"}, {"frequency_cm-1": 234, "symmetry": "Ag", "relative_intensity": null, "raman_active": true, "kinetic_energy": "Ca 79%"}, {"frequency_cm-1": 262, "symmetry": "B3u (∥ a)", "relative_intensity": 0, "raman_active": false, "kinetic_energy": "Ca 77%, Mo 21%"}, {"frequency_cm-1": 266, "symmetry": "B3g", "relative_intensity": null, "raman_active": true, "kinetic_energy": "Ca 80%"}, {"frequency_cm-1": 278, "symmetry": "B2u (∥ b)", "relative_intensity": 10, "raman_active": false, "kinetic_energy": "Ca 90%"}, {"frequency_cm-1": 282, "symmetry": "B1u (∥ c)", "relative_intensity": 17, "raman_active": false, "kinetic_energy": "N 87%"}, {"frequency_cm-1": 292, "symmetry": "B3g", "relative_intensity": null, "raman_active": true, "kinetic_energy": "N 78%, Ca 22%", "motion": "turns MoN₃ groups"}, {"frequency_cm-1": 292, "symmetry": "Ag", "relative_intensity": null, "raman_active": true, "kinetic_energy": "Ca 98%"}, {"frequency_cm-1": 296, "symmetry": "B2g", "relative_intensity": null, "raman_active": true, "kinetic_energy": "N 90%", "motion": "turns MoN₃ groups"}, {"frequency_cm-1": 298, "symmetry": "B3u (∥ a)", "relative_intensity": 2, "raman_active": false, "kinetic_energy": "N 85%", "motion": "turns MoN₃ groups"}, {"frequency_cm-1": 309, "symmetry": "B2u (∥ b)", "relative_intensity": 4, "raman_active": false, "kinetic_energy": "N 87%", "motion": "bends MoN₃ groups"}, {"frequency_cm-1": 309, "symmetry": "Au", "relative_intensity": null, "raman_active": false, "kinetic_energy": "N 95%", "motion": "turns MoN₃ groups"}, {"frequency_cm-1": 314, "symmetry": "B1u (∥ c)", "relative_intensity": 16, "raman_active": false, "kinetic_energy": "N 84%", "motion": "turns MoN₃ groups"}, {"frequency_cm-1": 315, "symmetry": "B1g", "relative_intensity": null, "raman_active": true, "kinetic_energy": "N 74%, Ca 25%", "motion": "turns MoN₃ groups"}, {"frequency_cm-1": 350, "symmetry": "Ag", "relative_intensity": null, "raman_active": true, "kinetic_energy": "N 90%", "motion": "bends MoN₃ groups"}, {"frequency_cm-1": 365, "symmetry": "B3g", "relative_intensity": null, "raman_active": true, "kinetic_energy": "N 93%", "motion": "bends MoN₃ groups"}, {"frequency_cm-1": 372, "symmetry": "B3u (∥ a)", "relative_intensity": 100, "raman_active": false, "kinetic_energy": "N 84%", "motion": "bends MoN₃ groups"}, {"frequency_cm-1": 428, "symmetry": "B1g", "relative_intensity": null, "raman_active": true, "kinetic_energy": "N 93%", "motion": "bends MoN₃ groups"}, {"frequency_cm-1": 566, "symmetry": "B1g", "relative_intensity": null, "raman_active": true, "kinetic_energy": "N 78%, Mo 20%", "motion": "stretches Mo–N antisymmetrically"}, {"frequency_cm-1": 605, "symmetry": "B2u (∥ b)", "relative_intensity": 87, "raman_active": false, "kinetic_energy": "N 84%, Mo 16%", "motion": "stretches Mo–N antisymmetrically"}, {"frequency_cm-1": 631, "symmetry": "Ag", "relative_intensity": null, "raman_active": true, "kinetic_energy": "N 84%, Mo 15%", "motion": "stretches Mo–N antisymmetrically"}, {"frequency_cm-1": 644, "symmetry": "B3u (∥ a)", "relative_intensity": 83, "raman_active": false, "kinetic_energy": "N 85%", "motion": "stretches Mo–N antisymmetrically"}, {"frequency_cm-1": 768, "symmetry": "B2u (∥ b)", "relative_intensity": 5, "raman_active": false, "kinetic_energy": "N 98%", "motion": "stretches Mo–N symmetrically"}, {"frequency_cm-1": 772, "symmetry": "Ag", "relative_intensity": null, "raman_active": true, "kinetic_energy": "N 100%", "motion": "stretches Mo–N symmetrically"}]}, "structure": {"cell": {"a": 8.665, "b": 10.364, "c": 5.085}, "sites": [["Ca", "4c", 0, 0.1077, 0.25], ["Ca", "8g", 0.2182, 0.3852, 0.25], ["Mo", "4c", 0, 0.6893, 0.25], ["N", "4c", 0, 0.8749, 0.25], ["N", "8g", 0.2034, 0.6238, 0.25]], "relaxed_in": "r²SCAN", "starting_structure": "a calculated one from the Open Quantum Materials Database"}, "ground_state": {"method": "r²SCAN", "program": "dft", "energy_above_hull_meV_per_atom": 0, "magnetic_order": "antiferromagnetic"}, "notes_on_the_results": {"notes": ["In r²SCAN the gap is under 0.3 eV, so the crystal was relaxed again in r²SCAN+U, with a U of 2.7 eV on Mo. These results are for that crystal, and the structure that is given is the one from which it began. The new cell is 0.4% larger, and its gap on the k-mesh is 0.74 eV. HSE06 gave no electronic permittivity. The response to a field didn't converge with the k-points of our usual mesh, and no finer one was run. So PBEsol stood in for HSE06, with a U of 4.38 eV on Mo. In our tests PBEsol+U's value was 8 to 34% above HSE06's in seven magnets, and 81% in one with a narrow gap, so it doesn't compare well with another crystal's in HSE06.", "The second strongest line, at 605 cm⁻¹, is 87% as strong as the strongest, so a small error could make them change places.", "The Born charges, as means over directions and each element's atoms, are 2.52 for Ca, 1.07 for Mo and −2.87 for N. A line's dipole needn't follow from the mean Born charges, since their principal values run from 1.70 to 3.21 for Ca, from −3.70 to 5.26 for Mo and from −4.89 to −1.40 for N.", "The crystal has no gap in r²SCAN, and a separate run found one of 0.58 eV in HSE06.", "The remaining notes are on the crystal's structure and ground state.", "Learned potentials relaxed some other structures of this formula and put them higher, and DFT didn't calculate them, so one may still be lower.", "The ground state's bands, in r²SCAN, touch or overlap only slightly, and that functional can close a real gap."]}, "run_times": {"this_property": ["r²SCAN+U single point, 2 runs (28 atoms, 24 k-points, spin-polarised): 18 to 22 s each on 4 vCPUs (Intel Xeon).", "r²SCAN+U single point, 2 runs (28 atoms, spin-polarised): 29 s (96 k-points) and 32 s (90 k-points) on 16 vCPUs (Intel Xeon).", "r²SCAN+U search for the lowest filling of the orbitals (28 atoms, 8 k-points, spin-polarised, light settings): 28 s on 4 vCPUs (Intel Xeon).", "r²SCAN+U relaxation (28 atoms, 54 k-points, spin-polarised, 5 steps): 36 s on 16 vCPUs (Intel Xeon).", "r²SCAN+U single point with band energies, 3 runs (28 atoms, 90 k-points, spin-polarised): from 43 s (bands at 6 k-points) to 1.7 min (bands at 91 k-points) on 16 vCPUs (Intel Xeon), summing to 3.4 min.", "r²SCAN+U finite-difference Γ-point phonons with their ground state (28 atoms, 90 k-points, spin-polarised): 30 min on 16 vCPUs (Intel Xeon).", "r²SCAN+U single point with Berry-phase polarisation, 18 runs (28 atoms, 160 k-points, spin-polarised): 61 s to 9.3 min each on 16 vCPUs (Intel Xeon), summing to 50 min.", "HSE06 single point (28 atoms, 24 k-points, spin-polarised): 9.8 min on 16 vCPUs (Intel Xeon).", "HSE06 DFPT permittivity and Born charges with their ground state (28 atoms, 24 k-points, spin-polarised): 78 min on 32 vCPUs (Intel Xeon).", "PBEsol+U single point, 2 runs (28 atoms, 24 k-points, spin-polarised): 23 to 30 s each on 4 vCPUs (Intel Xeon).", "PBEsol+U single point (28 atoms, 90 k-points, spin-polarised): 16 s on 16 vCPUs (Intel Xeon).", "PBEsol+U search for the lowest filling of the orbitals (28 atoms, 8 k-points, spin-polarised, light settings): 37 s on 4 vCPUs (Intel Xeon).", "PBEsol+U single point with band energies, 3 runs (28 atoms, 90 k-points, spin-polarised): from 16 s (bands at 12 k-points) to 62 s (bands at 91 k-points) on 16 vCPUs (Intel Xeon), summing to 99 s.", "PBEsol+U DFPT permittivity and Born charges with their ground state (28 atoms, 90 k-points, further k-points of its own for the field's response, spin-polarised): 1.7 min on 16 vCPUs (Intel Xeon).", "Together these used 68 vCPU-hours."]}}